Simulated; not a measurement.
{"formula": "CuFeI2Cl2", "space_group": "P1", "property": "relaxed structure and formation energy", "method": {"name": "r²SCAN+U+rVV10 (U = 2.5 eV on Fe)", "program": "dft", "known_error": "On oxides and halides with a U in our tests, it missed measured formation enthalpies by 0.03 eV per atom and volumes by 2% on average. Its competing phases and elements may have used any of our builds. Put on one zero, their energies agreed within 0.13 meV per atom in nine of ten, but about one magnetic run in fifty ended in another state."}, "notes": ["A learned potential took the relaxation's first steps, and DFT finished it. No distortion of lower symmetry was looked for, except any that an order of spins or orbitals brings, so the crystal may be unstable against one.", "The values with spin–orbit coupling rest on a further run, with no atom moved and the spins started along c. All the others leave it out.", "The hull is built from a list of measured and predicted phases of these elements, in the same method. Most of those were relaxed by a learned potential and then loosely by DFT, which in a few left the potential's cell as it was.", "The energies of the metals with a U, and of O₂, F₂ and Cl₂, each have a shift that is fitted to measured formation enthalpies.", "A label such as I1 counts that element's sites, in the structure's order.", "The formation energy is relative to fcc Cu, Fe's fitted energy, solid I₂ and Cl₂'s fitted energy.", "Our list of phases has no other structure of this formula, so none was compared.", "r²SCAN binds monovalent Cu in halides too weakly against divalent Cu and the metal, by 0.3 to 0.5 eV for each Cu atom in our tests against measurement. So it makes the real CuCl, CuBr and CuI unstable, and halides with less Cu too stable.", "Its gap is called direct or indirect in the zone of the magnetic cell, which is twice as large as the crystal's primitive cell and folds its bands.", "In our tests on five chlorides and bromides, the gap in r²SCAN with a U was up to 1.5 eV too narrow.", "r²SCAN+U+rVV10 can choose the wrong magnetic order, or give one to a crystal that really has none."], "structure": {"cell": {"a": 5.715, "b": 5.692, "c": 6.639, "alpha": 113.15, "beta": 113.16, "gamma": 91.14}, "sites": [["Cu", "1a", 0, 0, 0], ["Fe", "1a", 0.2169, 0.7711, 0.5003], ["I", "1a", 0.375, 0.4012, 0.245], ["I", "1a", 0.6165, 0.1488, 0.7485], ["Cl", "1a", 0.1113, 0.6598, 0.7467], ["Cl", "1a", 0.892, 0.8826, 0.2523]], "relaxed_in": "r²SCAN+U+rVV10 (U = 2.5 eV on Fe)", "before_relaxation": {"source": "a calculated one from the Open Quantum Materials Database", "space_group": "P1", "cell": {"a": 6.057, "b": 6.069, "c": 6.665, "alpha": 114.2, "beta": 114.54, "gamma": 90.19}, "sites": [["Cu", "1a", 0, 0, 0], ["Fe", "1a", 0.224, 0.769, 0.4995], ["I", "1a", 0.3508, 0.3932, 0.2466], ["I", "1a", 0.6083, 0.1204, 0.7447], ["Cl", "1a", 0.122, 0.6854, 0.7511], ["Cl", "1a", 0.9156, 0.8809, 0.2534]]}}, "values": {"formation_energy_eV_per_atom": -0.555, "energy_above_hull_meV_per_atom": 138, "band_gap_eV": 0.9, "gap_is_direct": false, "least_direct_gap_eV": 0.94, "density_g_per_cm3": 4.13, "volume_Å3_per_atom": 29.77, "magnetic_order": "antiferromagnetic", "kind_of_order_is_decided_in_this_method": true, "net_moment_μB_per_formula_unit": 0.0, "formation_energy_with_spin_orbit_eV_per_atom": -0.549, "band_gap_with_spin_orbit_eV": 0.86, "dimensions_of_bonding": 3, "is_polar": true, "nearest_neighbours_Å": {"Fe–Cl": 2.24, "Cu–Cl": 2.3, "Fe–I": 2.57}, "neighbours": {"Cu": "2 Cl at 2.30 Å (111° apart) and 2 I at 2.57 Å [CuCl₂I₂ tetrahedron, angles 104 to 111°]", "Fe": "2 Cl at 2.24 Å (114° apart) and 2 I at 2.57 Å [FeCl₂I₂ tetrahedron, angles 103 to 114°]", "I1": "1 Fe at 2.57 Å and 1 Cu at 2.57 Å (Fe–I–Cu 106°)", "I2": "1 Fe at 2.57 Å and 1 Cu at 2.57 Å (Fe–I–Cu 108°)", "Cl1": "1 Fe at 2.24 Å and 1 Cu at 2.30 Å (Fe–Cl–Cu 112°)", "Cl2": "1 Fe at 2.24 Å and 1 Cu at 2.30 Å (Fe–Cl–Cu 114°)"}, "shortest_distances_of_other_pairs_Å": {"Cu–Fe": 3.76}, "lowest_mixture_of_other_formulas": [{"formula": "FeCl2", "space_group": "C2/m", "share_of_atoms": 0.5, "formation_energy_eV_per_atom": -1.217, "structure_is_from": "the Materials Project"}, {"formula": "Cu3I4", "space_group": "P-43m", "share_of_atoms": 0.389, "formation_energy_eV_per_atom": -0.217, "structure_is_from": "OQMD"}, {"formula": "I2", "share_of_atoms": 0.111}], "energy_above_that_mixture_meV_per_atom": 138}, "notes_on_the_results": {"notes": ["Through its 2 I and 2 Cl, Cu shares corners with 4 Fe. Through its 2 I and 2 Cl, Fe shares corners with 4 Cu.", "Occupations of the d shells' natural orbitals, out of 1 for each spin, with U = 2.5 eV on Fe: Fe, majority 1.00 × 5 and minority 0.38, 0.26, 0.25, 0.12, 0.11."]}, "run_times": {"relaxation_and_ground_state": ["The learned potential PET-OMat, first guess at the structure, which DFT may not use (6 atoms): 8 s on 4 vCPUs (AMD EPYC).", "r²SCAN+U+rVV10 single point, 9 runs (6 atoms): from 19 s (96 k-points, light settings) to 48 s (96 k-points, spin-polarised, light settings) on 4 vCPUs (Intel Xeon), summing to 6.1 min.", "r²SCAN+U+rVV10 single point, 18 runs (spin-polarised): from 7 s (12 atoms, 48 k-points, light settings) to 51 s (6 atoms, 240 k-points) on 16 vCPUs, summing to 6.9 min.", "r²SCAN+U+rVV10 relaxation, 2 runs (6 atoms, spin-polarised): 23 s (120 k-points, 2 steps) and 54 s (100 k-points, 7 steps) on 16 vCPUs (Intel Xeon).", "r²SCAN+U+rVV10 single point with band energies, 4 runs (12 atoms, spin-polarised): from 27 s (40 k-points, bands at 11 k-points) to 75 s (120 k-points, bands at 45 k-points) on 16 vCPUs, summing to 3.8 min.", "r²SCAN+U+rVV10+SOC single point with band energies (12 atoms, 40 k-points, bands at 11 k-points): 67 s on 16 vCPUs (Intel Xeon).", "Together these used 3.9 vCPU-hours."]}}